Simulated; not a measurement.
{"formula": "C14H18O3", "space_group": "P1", "property": "band gap", "method": {"name": "HSE06, without phonons or spin–orbit coupling, but for the values that name the coupling", "program": "dft", "known_error": "In our tests on crystals of molecules or rare-gas atoms, HSE06's gap was 2 to 4.6 eV narrower than our G₀W₀'s and 3.8 narrower than one measured band gap, though 0.3 above one edge of absorption."}, "notes": ["HSE06's band edges were sought on its k-mesh, at points where the ground state's bands lie at or near their edges, and where its own levels pointed to a narrower gap. So a place that symmetry doesn't fix is usually taken from those bands, and is only rough.", "Coordinates of k are in the reciprocal axes of the conventional cell."], "values": {"band_gap_eV": 5.38, "gap_type": "direct", "valence_top_at": "near k = (0.13, 0.17, 0.21)", "conduction_bottom_at": "near k = (0.13, 0.17, 0.21)", "least_direct_gap_eV": 5.38, "band_gap_with_spin_orbit_eV": 5.38}, "structure": {"cell": {"a": 7.711, "b": 7.646, "c": 11.299, "alpha": 74.4, "beta": 87.43, "gamma": 66.06}, "sites": [["C", "1a", 0, 0, 0], ["C", "1a", -0.0002, 0.2603, 0.0805], ["C", "1a", 0.1071, 0.8589, 0.1054], ["C", "1a", 0.1118, 0.1201, 0.1847], ["C", "1a", 0.1621, 0.9186, 0.1979], ["C", "1a", 0.184, 0.1903, 0.2767], ["C", "1a", 0.2118, 0.4303, 0.611], ["C", "1a", 0.2269, 0.4118, 0.7462], ["C", "1a", 0.3217, 0.5589, 0.5551], ["C", "1a", 0.3443, 0.4854, 0.7747], ["C", "1a", 0.385, 0.1837, 0.253], ["C", "1a", 0.4089, 0.2853, 0.123], ["C", "1a", 0.4133, 0.8629, 0.8484], ["C", "1a", 0.4274, 0.7701, 0.6509], ["C", "1a", 0.4371, 0.2974, 0.3299], ["C", "1a", 0.4361, 0.5606, 0.6636], ["C", "1a", 0.5036, 0.3982, 0.1208], ["C", "1a", 0.4977, 0.8741, 0.9508], ["C", "1a", 0.523, 0.7837, 0.7591], ["C", "1a", 0.5501, 0.4023, 0.2472], ["C", "1a", 0.6837, 0.2305, 0.6841], ["C", "1a", 0.7061, 0.9262, 0.2893], ["C", "1a", 0.6941, 0.8055, 0.9642], ["C", "1a", 0.7204, 0.7181, 0.7721], ["C", "1a", 0.8105, 0.7036, 0.3169], ["C", "1a", 0.805, 0.7287, 0.8743], ["C", "1a", 0.8756, 0.1445, 0.634], ["C", "1a", 0.9435, 0.2015, 0.9881], ["H", "1a", 0.0656, 0.1302, 0.4351], ["H", "1a", 0.0642, 0.4982, 0.5725], ["H", "1a", 0.0897, 0.3474, 0.2658], ["H", "1a", 0.1508, 0.7016, 0.1143], ["H", "1a", 0.1519, 0.3419, 0.8126], ["H", "1a", 0.2216, 0.7111, 0.5102], ["H", "1a", 0.2463, 0.8104, 0.2802], ["H", "1a", 0.2746, 0.2824, 0.5945], ["H", "1a", 0.2598, 0.9164, 0.8379], ["H", "1a", 0.276, 0.8692, 0.6444], ["H", "1a", 0.3044, 0.4084, 0.3497], ["H", "1a", 0.3674, 0.2528, 0.0439], ["H", "1a", 0.3812, 0.4835, 0.8666], ["H", "1a", 0.4176, 0.5059, 0.4864], ["H", "1a", 0.4028, 0.9216, 0.478], ["H", "1a", 0.4106, 0.9346, 0.0201], ["H", "1a", 0.5111, 0.5537, 0.2538], ["H", "1a", 0.5124, 0.2003, 0.4183], ["H", "1a", 0.5473, 0.477, 0.0386], ["H", "1a", 0.5801, 0.208, 0.6334], ["H", "1a", 0.7039, 0.3232, 0.2714], ["H", "1a", 0.6881, 0.1528, 0.7816], ["H", "1a", 0.6769, 0.6837, 0.4736], ["H", "1a", 0.7483, 0.9968, 0.2017], ["H", "1a", 0.7626, 0.652, 0.248], ["H", "1a", 0.7453, 0.9765, 0.3624], ["H", "1a", 0.7601, 0.815, 0.0435], ["H", "1a", 0.8063, 0.6586, 0.702], ["H", "1a", 0.8273, 0.363, 0.4812], ["H", "1a", 0.8555, 0.3124, 0.9076], ["H", "1a", 0.925, -0.0173, 0.6566], ["H", "1a", 0.9624, 0.6683, 0.3089], ["H", "1a", 0.9588, 0.6757, 0.8836], ["H", "1a", 0.9563, 0.4174, 0.0717], ["H", "1a", 0.9586, 0.9535, 0.9275], ["H", "1a", 0.9784, 0.1793, 0.6771], ["O", "1a", 0.1907, 0.0776, 0.4], ["O", "1a", 0.5083, 0.8339, 0.5409], ["O", "1a", 0.5076, 0.9742, 0.283], ["O", "1a", 0.6358, 0.4362, 0.6681], ["O", "1a", 0.7883, 0.5997, 0.4372], ["O", "1a", 0.8657, 0.2167, 0.5033]], "relaxed_in": "r²SCAN+rVV10", "starting_structure": "a measured one from the Crystallography Open Database"}, "ground_state": {"method": "r²SCAN+rVV10", "program": "dft", "energy_above_hull_meV_per_atom": 181, "band_gap_eV": 4.42, "magnetic_order": "none"}, "notes_on_the_results": {"notes": ["The conduction bands are as low at Γ, to within 0.01 eV.", "Spin–orbit coupling doesn't change the gap in r²SCAN on this structure, and so is taken not to change HSE06's.", "The remaining notes are on the crystal's structure and ground state.", "Its volume ends 6% smaller than in the measured structure from which it began. The calculation leaves out thermal and zero-point expansion."]}, "run_times": {"this_property": ["HSE06 single point with band energies (70 atoms, 12 k-points, bands at 9 k-points): 36 s on 16 vCPUs (AMD EPYC).", "r²SCAN single point, 2 runs (70 atoms): 9 s (18 k-points) and 51 s (75 k-points) on 16 vCPUs (Intel Xeon).", "r²SCAN single point with band energies, 3 runs (70 atoms, 18 k-points): from 26 s (bands at 15 k-points) to 77 s (bands at 96 k-points) on 16 vCPUs (Intel Xeon), summing to 2.2 min.", "r²SCAN+SOC single point with band energies (70 atoms, 18 k-points, with a search for the band edges over many further k-points): 3.1 min on 16 vCPUs (Intel Xeon).", "Together these used 1.8 vCPU-hours.", "Of these, the runs added for a study of the band edges with spin–orbit coupling (methods run: r²SCAN, r²SCAN+SOC) used 1.7 vCPU-hours.", "A calculation may also rest on runs that weren't added for it."]}}